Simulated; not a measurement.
{"formula": "InHf4N2S", "space_group": "P-6m2", "property": "plasma frequency and Fermi velocity", "method": {"name": "r²SCAN", "program": "The DFT code and BoltzTraP2 26.3.1", "known_error": "In our tests on 28 metals, its plasma frequencies missed the measured ones by 13% in the median and were mostly too high, most of all in the magnets Fe and FeSn, at 1.7 and 2.6 times the measured."}, "notes": ["BoltzTraP2 interpolated the bands from 2240 irreducible k-points. The sums over the Fermi surface are at 300 K, without spin–orbit coupling. The plasma frequency is Drude's, unscreened. All electrons are taken to have one mean free path λ, which isn't calculated. Correlations that make electrons heavier are left out."], "structure": {"cell": {"a": 3.285, "c": 13.296}, "sites": [["In", "1a", 0, 0, 0], ["Hf", "2g", 0, 0, 0.3647], ["Hf", "2h", "1/3", "2/3", 0.182], ["N", "2i", "2/3", "1/3", 0.2709], ["S", "1d", "1/3", "2/3", 0.5]], "relaxed_in": "r²SCAN", "starting_structure": "a calculated one from the Open Quantum Materials Database"}, "values": {"plasma_frequency_eV": 4.15, "rms_fermi_velocity_1e5_m_per_s": 5.81, "resistivity_times_mean_free_path_1e-16_ohm_m2": 17.4, "lowest_plasma_frequency_eV": 2.67, "highest_plasma_frequency_eV": 4.72, "resistivity_times_mean_free_path_along_best_axis_1e-16_ohm_m2": 13.7, "resistivity_times_mean_free_path_along_worst_axis_1e-16_ohm_m2": 38.8}, "ground_state": {"method": "r²SCAN", "program": "dft", "energy_above_hull_meV_per_atom": 77, "magnetic_order": "none"}, "notes_on_the_results": {"notes": ["The plasma frequency is 4.72 eV in the ab plane and 2.67 along c, with a root mean square of 4.15. On their own k-mesh, these sums have 0.30 states per eV and atom at the Fermi level.", "The resistivity times λ is 13.7 × 10⁻¹⁶ Ω m² in the ab plane and 38.8 along c, with a harmonic mean of 17.4."]}, "run_times": {"this_property": ["r²SCAN single point with band energies, 2 runs (8 atoms, 432 k-points): 14 s (bands at 72 k-points) and 19 s (bands at 132 k-points) on 4 vCPUs (AMD EPYC).", "r²SCAN single point with band energies, 7 runs (8 atoms, 432 k-points): from 17 s (bands at 320 k-points) to 53 s (bands at 2,240 k-points) on 16 vCPUs (AMD EPYC), summing to 2.8 min.", "BoltzTraP2, band interpolation and Boltzmann transport, 5 runs (8 atoms, 5 bands): from 5 s (72 irreducible k-points) to 43 s (2,240 irreducible k-points) on 4 vCPUs (AMD EPYC), summing to 67 s.", "Together these used 51 vCPU-minutes."]}}